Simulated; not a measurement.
{"formula": "La2Mg3Cu2Al", "space_group": "Cm", "property": "plasma frequency and Fermi velocity", "method": {"name": "r²SCAN", "program": "The DFT code and BoltzTraP2 26.3.1", "known_error": "In our tests on 28 metals, its plasma frequencies missed the measured ones by 13% in the median and were mostly too high, most of all in the magnets Fe and FeSn, at 1.7 and 2.6 times the measured."}, "notes": ["BoltzTraP2 interpolated the bands from 845 irreducible k-points. The sums over the Fermi surface are at 300 K, without spin–orbit coupling. The plasma frequency is Drude's, unscreened. All electrons are taken to have one mean free path λ, which isn't calculated. Correlations that make electrons heavier are left out."], "structure": {"cell": {"a": 10.259, "b": 4.485, "c": 7.79, "beta": 91.06}, "sites": [["La", "2a", 0, 0, 0], ["La", "2a", 0.115, 0, 0.5151], ["Mg", "2a", 0.4013, 0, 0.3068], ["Mg", "2a", 0.406, 0, 0.7006], ["Mg", "2a", 0.7088, 0, 0.1978], ["Cu", "2a", 0.2788, 0, 0.9872], ["Cu", "2a", 0.824, 0, 0.5202], ["Al", "2a", 0.7094, 0, 0.8104]], "relaxed_in": "r²SCAN", "starting_structure": "a calculated one from the Open Quantum Materials Database"}, "values": {"plasma_frequency_eV": 3.06, "rms_fermi_velocity_1e5_m_per_s": 3.49, "resistivity_times_mean_free_path_1e-16_ohm_m2": 19.8, "lowest_plasma_frequency_eV": 2.7, "highest_plasma_frequency_eV": 3.53, "resistivity_times_mean_free_path_along_best_axis_1e-16_ohm_m2": 15.4, "resistivity_times_mean_free_path_along_worst_axis_1e-16_ohm_m2": 24.8}, "ground_state": {"method": "r²SCAN", "program": "dft", "energy_above_hull_meV_per_atom": 28, "magnetic_order": "none"}, "notes_on_the_results": {"notes": ["The plasma frequency is 3.53 eV along b, 2.88 at 2° from [10−1] and 2.70 at 18° from [101], with a root mean square of 3.06. On their own k-mesh, these sums have 0.66 states per eV and atom at the Fermi level.", "The resistivity times λ is 15.4 × 10⁻¹⁶ Ω m² along b, 21.6 at 2° from [10−1] and 24.8 at 18° from [101], with a harmonic mean of 19.8."]}, "run_times": {"this_property": ["r²SCAN single point with band energies, 5 runs (8 atoms, 240 k-points): from 13 s (bands at 124 k-points) to 35 s (bands at 357 k-points) on 16 vCPUs, summing to 2.1 min.", "BoltzTraP2, band interpolation and Boltzmann transport, 3 runs (8 atoms, 4 bands): from 3 s (124 irreducible k-points) to 5 s (845 irreducible k-points) on 4 vCPUs (AMD EPYC), summing to 11 s.", "Together these used 34 vCPU-minutes."]}}